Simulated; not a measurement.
{"formula": "InAs", "space_group": "F-43m", "property": "point defect", "of": {"defect": "Ge on As's site"}, "method": {"name": "r²SCAN+rVV10 supercell at one k-point, searched from several starting structures in PBEsol, corrected for its size, and set against HSE06's band edges, with the energies of the states that are stable or nearly so from a larger supercell of 128 atoms", "program": "VASP 6.6.1, with our DFT code for the band edges and the permittivity, and pydefect 0.10.1 for the correction", "known_error": "Twenty-four acceptors' levels were 0.26 eV from measured ones on average, and mostly too deep; formation energies were 0.5 eV off for Schottky and Frenkel pairs, nearly all in halides, and a like calculation of neutral oxygen vacancies was 0.8 eV off; those tests had no larger supercell, with which 21 acceptors' error fell from 0.22 to 0.16 eV."}, "caution": "Some of these results are doubtful; see the notes after them.", "structure": {"cell": {"a": 6.082}, "sites": [["In", "4a", 0, 0, 0], ["As", "4c", 0.25, 0.25, 0.25]], "relaxed_in": "r²SCAN+rVV10", "starting_structure": "a measured one from the Crystallography Open Database"}, "values": {"host_band_gap_eV": 0.43, "stable_charges": [0, -1], "transition_levels": [{"charges": "0/-1", "above_valence_band_eV": 0.12, "below_conduction_band_eV": 0.31, "kind": "probably a shallow acceptor"}], "formation_energy_with_fermi_level_at_valence_band_top_eV": {"0": 0.91, "-1": 1.02}, "formation_energy_with_fermi_level_in_mid_gap_eV": 0.81, "growth_for_these_energies": {"favours_the_defect": "most", "chemical_potentials_from_elements_at_0_K_eV": {"Ge": 0.0, "As": -0.72}, "in_equilibrium_with": ["elemental Ge", "elemental In"]}, "unpaired_electrons": {"0": 1, "-1": 0}}, "measured": ["Measured on InAs (zincblende, F-43m): defect level above the valence band 0.014 eV (for Ge, shallow acceptor).", "Measured on InAs (F-43m): defect level above the valence band 0.014 eV (for Ge, acceptor)."], "ground_state": {"method": "r²SCAN+rVV10", "program": "our DFT code", "energy_above_hull_meV_per_atom": 0, "magnetic_order": "none"}, "notes_on_the_results": {"notes": ["Charges from +1 to −1 were calculated, in a supercell of 54 atoms whose images lie 12.9 Å apart. There, at one mean-value k-point, away from Γ, VASP relaxed seven defect structures with PBEsol, and then, with r²SCAN+rVV10, the best at each charge that the defect held. A relaxation stops, often at its first step in the second functional, once it is predicted to gain under 4 meV more in the first or 8 meV in the second, and that gain is counted. One that runs out of steps may have up to 50 meV left. The size correction (after Kumagai and Oba) uses a static permittivity of 14.9, from our DFT code's perturbation theory with r²SCAN. That functional gives this crystal a direct gap of only 0.15 eV, so the permittivity is a rough one, from a coarse k-mesh that avoids the points of high symmetry.", "Aligned by the mean electrostatic potential, HSE06's valence-band top lies 0.14 eV below r²SCAN+rVV10's, and its conduction-band bottom 0.16 eV above r²SCAN+rVV10's, whose gap is 0.13 eV with the supercell's settings. Unless it is said below, a deep level stays put while those edges move, so its depth changes by that edge's shift.", "With r²SCAN+rVV10, VASP also relaxed the states that are stable or nearly so in a larger supercell, of 128 atoms whose images lie 17.2 Å apart, and corrected them likewise. That changed their energies by +0.05 eV at +1, +0.05 eV at 0 and −0.01 eV at −1. The results include those changes, while the structures and any other state's energy are the first cell's. Counting from the valence-band top, the first cell alone gave (0/−1) at 0.18 eV.", "At a charge of 0 the hole has a wide orbital made of the band's own states, so that hole's energy is counted from the valence-band top, and moves with it from r²SCAN to HSE06.", "At a charge of −1, it has 4 In at 2.57 Å, where As had 4 In at 2.63 Å. At a charge of 0, with one unpaired electron, it has 4 In at 2.57 to 2.60 Å, where As had 4 In at 2.63 Å.", "These further numbers aren't settled. At a charge of 0 the search for a trapped hole found one that is bound by 0.01 eV, but only 24% of it lies on its leading atom.", "With the Fermi level at the valence-band top, the formation energy is 0.95 eV at a charge of +1. By these runs that charge is never stable, and in a larger cell the defect may not keep it.", "The level (0/−1) is probably shallow, since nearly all of its depth is the correction for the cell's size. Only the nearest neighbours are listed, so longer bonds may be left out.", "The remaining notes are on the crystal's structure and ground state.", "In r²SCAN+rVV10, a gap as narrow as this crystal's is often half the real one, or less."]}, "run_times": {"this_property": ["Our DFT code, r²SCAN single point, 2 runs (2 atoms): 2 s (6×6×6 k-mesh) and 6 s (9×9×9 k-mesh) on 4 vCPUs (AMD EPYC 9R45).", "Our DFT code, r²SCAN single point with band energies, 4 runs (2 atoms, 7×7×7 k-mesh): from 3 s (bands at 2 k-points) to 5 s (bands at 4 k-points) on 4 vCPUs, summing to 16 s.", "Our DFT code, HSE06 single point with band energies, 2 runs (2 atoms, 7×7×7 k-mesh): 5 s (bands at 1 k-point) and 17 s (bands at 2 k-points) on 16 vCPUs (AMD EPYC).", "Our DFT code, r²SCAN DFPT permittivity and Born charges with their ground state (2 atoms, 5×5×5 k-mesh): 16 s on 4 vCPUs (Intel Xeon Platinum 8488C).", "Our DFT code, r²SCAN DFPT Γ-point phonons with their ground state (2 atoms, 5×5×5 k-mesh): 31 s on 4 vCPUs (Intel Xeon Platinum 8259CL).", "pydefect, finite-size charge corrections, 12 runs: 2 to 3 s each on 4 vCPUs (AMD EPYC), summing to 29 s.", "Its runs, timed or not, include those on the perfect crystal, and any on an element, but not those behind its hull of competing phases."]}}